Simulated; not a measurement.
{"formula": "Tl2CeSnTe4", "space_group": "P2/m", "property": "electric field gradients and quadrupole couplings", "method": {"name": "r²SCAN+rVV10", "program": "dft", "known_error": "In our tests on 74 crystals, none a known magnet or with a U, 83 quadrupole couplings lay typically 10% from the measured ones, but small ones can be far off, and in four salts with nearly degenerate d orbitals Fe's Mössbauer splittings were mostly 1.6 to 3 times too large."}, "notes": ["The gradients are for atoms at rest. Vzz is the tensor's principal value of largest size. A site's number counts its element's sites in the structure's order.", "Spin–orbit coupling is left out, which can move the gradients at and beside Tl, Ce, Sn and Te. In our tests it moved some heavy elements' by next to nothing, and Bi's in Bi₂Se₃ by over half.", "We haven't compared a gradient at Tl1 and Tl2 with measurement, so the known error doesn't cover it.", "The gradients are those of the magnetic state, whose order, uneven filling of the orbitals or slight distortion can give a site a gradient or an asymmetry that the structure's symmetry forbids. Where it makes a site's atoms differ, the largest is given.", "The remaining notes are on the crystal's structure and ground state.", "r²SCAN leaves the 4f electron of trivalent Ce at the Fermi level, which can make an insulator a metal. A partly filled 4f shell has several states in r²SCAN, and a calculation can end in one that is up to 0.1 eV per atom above the lowest.", "r²SCAN+rVV10 can give a metal moments that are too large, or that the real one lacks, and can choose the wrong order."], "caution": "Some of these results are doubtful; see the notes after them.", "values": {"sites": {"Tl1": {"Vzz_1e21_V_per_m2": -5.15, "asymmetry": 0.16}, "Tl2": {"Vzz_1e21_V_per_m2": -3.04, "asymmetry": 0.18}, "Ce": {"Vzz_1e21_V_per_m2": null}, "Sn": {"Vzz_1e21_V_per_m2": 3.67, "asymmetry": 0.24, "Vzz_axis": "at 75° to its shortest bond (to Te)"}, "Te1": {"Vzz_1e21_V_per_m2": 16.6, "asymmetry": 0.51}, "Te2": {"Vzz_1e21_V_per_m2": -24.0, "asymmetry": 0.71}}}, "structure": {"cell": {"a": 7.959, "b": 4.399, "c": 8.308, "beta": 107.81}, "sites": [["Tl", "1a", 0, 0, 0], ["Tl", "1e", 0.5, 0.5, 0], ["Ce", "1f", 0, 0.5, 0.5], ["Sn", "1g", 0.5, 0, 0.5], ["Te", "2m", 0.2431, 0, 0.723], ["Te", "2n", 0.2599, 0.5, 0.2772]], "relaxed_in": "r²SCAN+rVV10", "starting_structure": "a calculated one from the Alexandria database"}, "ground_state": {"method": "r²SCAN+rVV10", "program": "dft", "energy_above_hull_meV_per_atom": 37, "magnetic_order": "antiferromagnetic"}, "notes_on_the_results": {"notes": ["In 10²¹ V/m², Vzz comes out as +2.27 (asymmetry 0.31) at Ce. That isn't given as a value, since the f shell may be partly filled, and this calculation can't be relied on for which of its orbitals are filled.", "By Löwdin's projections, Sn's p orbital along the axis of Vzz holds 0.64 electrons, and the two across it 0.67 each on average. These counts move charge from anions to cations, so they compare only between sites with like neighbours, and to about 0.03 electron. In our tests an imbalance of under 0.2 electron followed the gradient poorly.", "At Tl1, Tl2, Te1 and Te2, a coarser mesh of k-points may change the gradient by up to a quarter, or by 0.04 × 10²¹ V/m² where it is small."]}, "run_times": {"this_property": ["r²SCAN+rVV10 single point with electric field gradients, 2 runs (16 atoms, spin-polarised): 2.9 min (168 k-points) and 4.2 min (360 k-points) on 16 vCPUs (Intel Xeon).", "r²SCAN+rVV10 single point (16 atoms, 168 k-points, spin-polarised): 2.0 min on 16 vCPUs (AMD EPYC).", "Together these used 2.4 vCPU-hours."]}}